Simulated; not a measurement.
{"property": "hyperfine couplings of a paramagnetic defect, as ESR and ENDOR would see them", "host": "monoclinic ZrO₂", "formula": "ZrO2", "defect": "Cl on a site of O next to Ga on a site of Zr", "symbol": "Cl_O–Ga_Zr", "charge": 1, "spin_S": "1/2", "lies_on": "site 2 of O's 2 kinds (3 Zr at a mean 2.09 Å in the crystal)", "method": "Every coupling is calculated by DFT, and not measured, in the plane-wave PAW program VASP 6.6.1 (a patched build), with the tensors as in Szász, Hornos, Marsman and Gali (Phys. Rev. B 88, 075202). Each is under its method's name: the screened hybrid HSE06; DD-PBE0, an unscreened hybrid with a share of 1/ε∞ = 0.206 of exact exchange (with ε∞ from r²SCAN in our DFT code); the meta-GGA r²SCAN; or the GGA PBEsol. With less exact exchange a trapped carrier tends to spread further. The cell has 144 sites, on r²SCAN's lattice from our DFT code, with the Γ point alone, a cutoff of 405 eV and the PAW files Cl_GW, Ga_d_GW, O and Zr_sv_GW. The starting structure and the spin came from an earlier search over sites, shapes and spins, in r²SCAN and HSE06 in our DFT code. HSE06 relaxed it at that spin, aiming at forces under 0.05 eV/Å. Each method was then made self-consistent at that one structure and spin, from HSE06's orbitals. The contact term includes VASP's perturbative term for the core's polarisation at O, which VASP finds with a GGA's potential in every method. It leaves out the frozen core's polarisation at Cl, Ga and Zr. The calculation is scalar-relativistic, with no spin–orbit coupling, and so has no g shift and no orbital term. It has no vibrations either. Nuclear spins, moments and abundances are from EasySpin's table, after Stone (IAEA INDC(NDS)-0658 and 0650).", "lab_check": "For nuclei other than transition-metal guests' own, the method passed its check against 73 measured couplings of 45 centres: HSE06's median error in a coupling's size was 7%, with 65 within 30%. DD-PBE0's was 7%, r²SCAN's 10% and PBEsol's 19%. HSE06's median error in 16 measured quadrupole couplings' sizes was 8%, and 58 of 71 centres had the point group of their source's model. Signs weren't checked, and many of the measured values were read from abstracts or from others' tables. Another 8 measured centres have no finished calculation.", "known_error": "In tests in HSE06 on a few centres, the largest coupling of the atom with the most spin changed by up to 7% in a cell twice as large (5 centres, in SiC, AlN, Si₃N₄ and HfO₂), by up to 3% with a higher cutoff and finer grids (9 centres), and by under 1% when relaxed further (10). In the first two of those tests, weaker couplings changed by up to 11% and 6%. All of those were at the Γ point. For five more centres in smaller cells of InGaZnO₄, In₂O₃ and ZnO, three of them at a mean-value point, the higher cutoff and finer grids changed none by over 4%. In narrower gaps the spin reaches further, and the errors are larger: for Se⁺ in Si, in PBEsol, 512 sites on a mesh changed the nearest Si's coupling by about 20%, and a weaker one by over a factor of two. Each PAW file was tested on a few small radicals or free ions, against all-electron X2C in PySCF in the same functional, with the coupling's operator by our own code. Each isotope below has VASP's error in a for the worst test with s-like spin, and for the worst with pure p or d spin, whose a comes from polarisation alone, where there was such a test. Those errors are percentages of the all-electron HSE06 value, and a positive one lies on the side away from zero. With p or d spin, much of r²SCAN's and PBEsol's difference from HSE06 in a is this error in the core's treatment, so b and the atoms' spins compare the functionals more fairly. The field gradients weren't tested in that way. Quadrupole couplings of B, Zn, Ga, Ge and In may be somewhat off. Searching 61 defects again, with three times the random moves, found a lower state at 7 of their 183 stable charges (4%).", "definitions": "Couplings are for H = S·A·I, with the state's whole spin S, and include the sign of the isotope's magnetic moment. The isotropic part a is the contact term. The axial part b is half of the dipolar principal value of largest size, so an axial tensor has a + 2b along its axis and a − b across it. At g = 2, 28.0 MHz splits a line by 1 mT. Vzz is the electric field gradient's principal value of largest size, and η is |Vxx − Vyy|/|Vzz|. In the methods other than HSE06, b and Vzz are from the principal values whose axes lie nearest to HSE06's. An atom's spin is the net spin, in electrons, of all the space that is nearer to it than to any other atom, so a vacancy's is shared among its neighbours. The parts by angular momentum are those within its PAW sphere, which misses much of a diffuse orbital and can take in some of a neighbour's. Places are in Å from the defect's middle. They and the axes are in the Cartesian frame of the primitive cell below. A small v is a vacancy.", "notes": ["In the search this charge was never the lowest, at any Fermi level in the gap, so it would be seen only out of equilibrium, as after light or irradiation.", "A list of an atom's neighbours stops at twelve, so more can lie within its range of lengths.", "A small a of Zr is rough, and wasn't used in finding the point group. The couplings were calculated with VASP's fine grid doubled. "], "structure_in_HSE06": {"in_words": "One Cl lies 0.45 Å from a 3-fold site of O, with 1 Ga at 2.34 Å, 2 Zr at 2.50 to 2.62 Å and 9 O at 2.72 to 3.18 Å. One Ga lies 0.57 Å from a 7-fold site of Zr, with 4 O at 1.89 to 2.07 Å and 1 Cl at 2.34 Å. Those two atoms are 2.34 Å apart.", "atoms_as_element_x_y_z_spin": ["Cl -0.56 -0.99 0.27 0.02", "Ga 0.56 0.99 -0.27 0.00", "O 1.57 2.17 -1.34 0.00", "O -1.19 1.64 -0.53 0.02", "O 1.15 1.90 1.28 0.00", "O 1.86 -0.45 -1.00 0.02", "Zr -2.72 -2.24 0.35 0.00", "O -0.30 -0.07 -2.44 0.64", "Zr 0.05 -1.74 2.70 0.00", "O 1.66 -0.73 1.83 0.00", "O -1.38 -3.66 -0.34 0.00", "O -1.74 -2.78 2.20 0.00", "O -3.20 -0.67 -1.04 0.00", "O 0.04 -0.94 -4.50 0.31"]}, "spin_on_all_atoms_by_element": {"HSE06": {"Cl": 0.02, "Ga": 0.0, "O": 1.02, "Zr": -0.04}, "DD-PBE0": {"Cl": 0.02, "Ga": 0.0, "O": 1.02, "Zr": -0.03}, "r²SCAN": {"Cl": 0.02, "Ga": 0.0, "O": 1.02, "Zr": -0.03}, "PBEsol": {"Cl": 0.02, "Ga": 0.0, "O": 1.0, "Zr": -0.02}}, "isotopes": {"⁶⁹Ga": {"I": "3/2", "γ/2π_MHz/T": 10.248, "Q_barn": 0.171, "natural_abundance_percent": 60.108, "tests_on_radicals": {"with s-like spin": {"all_electron_a_in_HSE06_MHz": 1783, "VASP's_error_percent": {"HSE06": -1, "r²SCAN": -3, "PBEsol": 0}}, "with pure p spin": {"all_electron_a_in_HSE06_MHz": -310, "VASP's_error_percent": {"HSE06": 22, "r²SCAN": 31, "PBEsol": 5}}, "VASP's_error_in_b_in_HSE06_percent": -2}}, "³⁵Cl": {"I": "3/2", "γ/2π_MHz/T": 4.177, "Q_barn": -0.0817, "natural_abundance_percent": 75.78, "tests_on_radicals": {"with s-like spin": {"all_electron_a_in_HSE06_MHz": 75.1, "VASP's_error_percent": {"HSE06": 2, "r²SCAN": -10, "PBEsol": 9}}, "with pure p spin": {"all_electron_a_in_HSE06_MHz": -17.0, "VASP's_error_percent": {"HSE06": -28, "r²SCAN": 82, "PBEsol": -97}}, "VASP's_error_in_b_in_HSE06_percent": 0}}, "¹⁷O": {"I": "5/2", "γ/2π_MHz/T": -5.774, "Q_barn": -0.0256, "natural_abundance_percent": 0.038, "tests_on_radicals": {"with s-like spin": {"all_electron_a_in_HSE06_MHz": -275, "VASP's_error_percent": {"HSE06": 3, "r²SCAN": 15, "PBEsol": 6}}, "with pure p spin": {"all_electron_a_in_HSE06_MHz": -58.8, "VASP's_error_percent": {"HSE06": 5, "r²SCAN": 69, "PBEsol": 19}}, "VASP's_error_in_b_in_HSE06_percent": 2}}, "⁹¹Zr": {"I": "5/2", "γ/2π_MHz/T": -3.975, "Q_barn": -0.176, "natural_abundance_percent": 11.22, "tests_on_radicals": {"with pure d spin": {"all_electron_a_in_HSE06_MHz": 241, "VASP's_error_percent": {"HSE06": 16, "r²SCAN": 58}}, "with s-like spin": {"all_electron_a_in_HSE06_MHz": -255, "VASP's_error_percent": {"HSE06": -12, "r²SCAN": -9, "PBEsol": -10}}, "VASP's_error_in_b_in_HSE06_percent": 0}}}, "about_the_shells": "No symmetry was imposed on the runs. The approximate point group has those of the crystal's operations that keep the nearby atoms within 0.07 Å (0.2 Å in a flexible network, if its bonds match), and the main spins and their couplings within 15%, in HSE06 or on a mesh if one was run. Spins and tensors are averaged over it, since the supercell and its k-point often have less symmetry than the defect. Where they split like nuclei by more than that, the group found is too low. A shell is the nuclei of one element that lie about as far from the defect's middle and whose principal values match within about 5% of the largest, by symmetry or by chance. Its values are their mean, and its place, neighbours and axis are those of one of them. Only the defect's own atoms, those with the most spin and the most strongly coupled are given, and none that lies nearly as close to the defect's image in the next cell. The values are for one frozen structure, whose spin can be gathered on fewer atoms than ESR finds. A real centre that hops or tunnels between like distortions shows their average, and one on another of the host's sites may differ.", "approximate_point_group": "C1", "shells": [{"nucleus": "⁶⁹Ga", "count": 1, "role": "the defect's own", "place_Å": "0.56 0.99 -0.27", "from_the_nearest_atom_with_the_most_spin_Å": 2.57, "neighbours": "4 O at 1.89 to 2.07 Å and 1 Cl at 2.34 Å", "spin_on_each_atom": {"HSE06": 0.0, "DD-PBE0": 0.0, "r²SCAN": -0.001, "PBEsol": 0.001}, "spin_in_its_sphere_in_HSE06": {"s": -0.002, "p": -0.003, "d": 0.002}, "isotropic_a_MHz": {"HSE06": -28.2, "DD-PBE0": -26.9, "r²SCAN": -27.3, "PBEsol": -16.6}, "axial_b_MHz": {"HSE06": 0.7, "DD-PBE0": 0.7, "r²SCAN": 0.63, "PBEsol": 0.86}, "principal_values_in_HSE06_MHz": [-29.0, -28.8, -26.8], "axis_of_b_in_HSE06": "0.18 0.31 0.93", "quadrupole_coupling_eQVzz/h_MHz": {"HSE06": -15.5, "DD-PBE0": -15.5, "r²SCAN": -15.2, "PBEsol": -14.9}, "η_in_HSE06": 0.3}, {"nucleus": "³⁵Cl", "count": 1, "role": "the defect's own", "place_Å": "-0.56 -0.99 0.27", "from_the_nearest_atom_with_the_most_spin_Å": 2.87, "neighbours": "1 Ga at 2.34 Å and 2 Zr at 2.50 to 2.62 Å", "spin_on_each_atom": {"HSE06": 0.016, "DD-PBE0": 0.016, "r²SCAN": 0.018, "PBEsol": 0.022}, "spin_in_its_sphere_in_HSE06": {"s": 0.001, "p": 0.013}, "isotropic_a_MHz": {"HSE06": 3.17, "DD-PBE0": 2.91, "r²SCAN": 3.28, "PBEsol": 2.03}, "axial_b_MHz": {"HSE06": 3.62, "DD-PBE0": 3.66, "r²SCAN": 3.88, "PBEsol": 4.56}, "principal_values_in_HSE06_MHz": [10.4, -0.53, -0.36], "axis_of_b_in_HSE06": "-0.04 -0.30 0.95", "quadrupole_coupling_eQVzz/h_MHz": {"HSE06": -17.3, "DD-PBE0": -17.3, "r²SCAN": -16.6, "PBEsol": -17.1}, "η_in_HSE06": 0.77}, {"nucleus": "¹⁷O", "count": 1, "role": "the one with the most spin in HSE06", "place_Å": "-0.30 -0.07 -2.44", "neighbours": "2 Zr at 2.05 to 2.11 Å and 1 O at 2.26 Å", "spin_on_each_atom": {"HSE06": 0.644, "DD-PBE0": 0.626, "r²SCAN": 0.593, "PBEsol": 0.514}, "spin_in_its_sphere_in_HSE06": {"s": 0.011, "p": 0.54}, "isotropic_a_MHz": {"HSE06": -52.9, "DD-PBE0": -48.2, "r²SCAN": -84.5, "PBEsol": -31.5}, "core's_part_of_a_in_HSE06_MHz": 86.9, "axial_b_MHz": {"HSE06": -101, "DD-PBE0": -98.0, "r²SCAN": -93.3, "PBEsol": -78.3}, "principal_values_in_HSE06_MHz": [-254, 48.7, 46.8], "axis_of_b_in_HSE06": "0.07 0.12 0.99", "quadrupole_coupling_eQVzz/h_MHz": {"HSE06": -11.3, "DD-PBE0": -10.9, "r²SCAN": -10.1, "PBEsol": -8.34}, "η_in_HSE06": 0.26}, {"nucleus": "¹⁷O", "count": 1, "place_Å": "0.04 -0.94 -4.50", "from_the_nearest_atom_with_the_most_spin_Å": 2.26, "neighbours": "3 Zr at 2.10 to 2.18 Å and 1 O at 2.26 Å", "spin_on_each_atom": {"HSE06": 0.308, "DD-PBE0": 0.315, "r²SCAN": 0.317, "PBEsol": 0.319}, "spin_in_its_sphere_in_HSE06": {"s": 0.008, "p": 0.265}, "isotropic_a_MHz": {"HSE06": -51.5, "DD-PBE0": -48.1, "r²SCAN": -63.8, "PBEsol": -33.4}, "core's_part_of_a_in_HSE06_MHz": 43.3, "axial_b_MHz": {"HSE06": -50.5, "DD-PBE0": -51.3, "r²SCAN": -51.3, "PBEsol": -49.4}, "principal_values_in_HSE06_MHz": [-152, -1.51, -0.55], "axis_of_b_in_HSE06": "-0.29 0.52 0.81", "quadrupole_coupling_eQVzz/h_MHz": {"HSE06": -4.5, "DD-PBE0": -4.65, "r²SCAN": -4.69, "PBEsol": -4.63}, "η_in_HSE06": 0.26}, {"nucleus": "⁹¹Zr", "count": 1, "place_Å": "0.90 -1.72 -2.66", "from_the_nearest_atom_with_the_most_spin_Å": 2.05, "neighbours": "7 O at 2.05 to 2.30 Å", "spin_on_each_atom": {"HSE06": -0.02, "DD-PBE0": -0.019, "r²SCAN": -0.019, "PBEsol": -0.015}, "spin_in_its_sphere_in_HSE06": {"s": -0.003, "p": -0.001, "d": -0.015}, "isotropic_a_MHz": {"HSE06": 12.9, "DD-PBE0": 12.1, "r²SCAN": 12.3, "PBEsol": 10.1}, "axial_b_MHz": {"HSE06": -0.67, "DD-PBE0": -0.62, "r²SCAN": -0.63, "PBEsol": -0.46}, "principal_values_in_HSE06_MHz": [13.9, 13.2, 11.6], "axis_of_b_in_HSE06": "0.80 0.60 0.04", "quadrupole_coupling_eQVzz/h_MHz": {"HSE06": 43.7, "DD-PBE0": 43.7, "r²SCAN": 44.3, "PBEsol": 44.0}, "η_in_HSE06": 0.84}, {"nucleus": "¹⁷O", "count": 1, "place_Å": "-1.19 1.64 -0.53", "from_the_nearest_atom_with_the_most_spin_Å": 2.72, "neighbours": "1 Ga at 1.89 Å and 2 Zr at 2.10 to 2.13 Å", "spin_on_each_atom": {"HSE06": 0.022, "DD-PBE0": 0.023, "r²SCAN": 0.025, "PBEsol": 0.027}, "spin_in_its_sphere_in_HSE06": {"s": 0.001, "p": 0.02}, "isotropic_a_MHz": {"HSE06": -3.71, "DD-PBE0": -3.46, "r²SCAN": -4.71, "PBEsol": -2.62}, "core's_part_of_a_in_HSE06_MHz": 3.29, "axial_b_MHz": {"HSE06": -4.19, "DD-PBE0": -4.26, "r²SCAN": -4.63, "PBEsol": -4.6}, "principal_values_in_HSE06_MHz": [-12.1, 0.56, 0.4], "axis_of_b_in_HSE06": "-0.45 0.65 0.62", "quadrupole_coupling_eQVzz/h_MHz": {"HSE06": -3.62, "DD-PBE0": -3.59, "r²SCAN": -3.41, "PBEsol": -3.37}, "η_in_HSE06": 0.68}, {"nucleus": "⁹¹Zr", "count": 1, "place_Å": "-2.12 0.99 -2.34", "from_the_nearest_atom_with_the_most_spin_Å": 2.11, "neighbours": "7 O at 2.06 to 2.37 Å", "spin_on_each_atom": {"HSE06": -0.007, "DD-PBE0": -0.006, "r²SCAN": -0.007, "PBEsol": -0.005}, "spin_in_its_sphere_in_HSE06": {"s": -0.002, "p": -0.001, "d": -0.006}, "isotropic_a_MHz": {"HSE06": 10.1, "DD-PBE0": 9.46, "r²SCAN": 9.52, "PBEsol": 7.63}, "axial_b_MHz": {"HSE06": 0.51, "DD-PBE0": 0.46, "r²SCAN": 0.42, "PBEsol": 0.32}, "principal_values_in_HSE06_MHz": [11.1, 9.94, 9.16], "axis_of_b_in_HSE06": "0.81 -0.58 -0.09", "quadrupole_coupling_eQVzz/h_MHz": {"HSE06": -33.5, "DD-PBE0": -33.6, "r²SCAN": -33.4, "PBEsol": -33.6}, "η_in_HSE06": 0.36}, {"nucleus": "¹⁷O", "count": 1, "place_Å": "1.86 -0.45 -1.00", "from_the_nearest_atom_with_the_most_spin_Å": 2.63, "neighbours": "1 Ga at 2.07 Å and 3 Zr at 2.26 to 2.30 Å", "spin_on_each_atom": {"HSE06": 0.019, "DD-PBE0": 0.02, "r²SCAN": 0.025, "PBEsol": 0.029}, "spin_in_its_sphere_in_HSE06": {"p": 0.018}, "isotropic_a_MHz": {"HSE06": -1.56, "DD-PBE0": -1.37, "r²SCAN": -2.59, "PBEsol": -0.74}, "core's_part_of_a_in_HSE06_MHz": 2.93, "axial_b_MHz": {"HSE06": -3.72, "DD-PBE0": -3.83, "r²SCAN": -4.46, "PBEsol": -4.87}, "principal_values_in_HSE06_MHz": [-9.0, 2.23, 2.07], "axis_of_b_in_HSE06": "0.91 -0.12 0.39", "quadrupole_coupling_eQVzz/h_MHz": {"HSE06": -2.42, "DD-PBE0": -2.42, "r²SCAN": -2.4, "PBEsol": -2.28}, "η_in_HSE06": 0.28}], "agreement_between_methods": {"about": "Each is against HSE06. The overlap is 1 − Σ|s − s′|/Σ(|s| + |s′|) over all atoms, and is 1 where their spins are the same. The counts and the mean are over the shells above that have a principal value of 5 MHz or more in HSE06, and the mean is of the changes' sizes, in the principal value whose axis lies nearest to that of HSE06's largest. DD-PBE0 has nearly HSE06's share of exact exchange in this host, so their agreement is little test.", "DD-PBE0": {"overlap_of_the_atoms'_spins": 0.98, "shells_with_the_same_sign_of_a": "8 of 8", "same_strongest_shell": true, "mean_change_in_the_largest_principal_value_percent": 3}, "r²SCAN": {"overlap_of_the_atoms'_spins": 0.95, "shells_with_the_same_sign_of_a": "8 of 8", "same_strongest_shell": true, "mean_change_in_the_largest_principal_value_percent": 10}, "PBEsol": {"overlap_of_the_atoms'_spins": 0.88, "shells_with_the_same_sign_of_a": "8 of 8", "same_strongest_shell": true, "mean_change_in_the_largest_principal_value_percent": 19}}, "host_crystal": {"space_group": "P2_1/c", "primitive_cell_Å": ["5.1534 0.0000 -0.0098", "0.0000 5.2249 0.0000", "-0.8617 0.0000 5.2606"], "supercell_matrix": [[-1, -2, -1], [1, -2, 1], [-2, 1, 1]], "nearest_image_Å": 12.5}, "run_times": ["a rough start in PBEsol or PBEsol+U, an HSE06 relaxation, and the couplings in HSE06 and then in the three other methods, in VASP (144 atoms): 10,426 s on 16 vCPUs (AMD EPYC)."]}